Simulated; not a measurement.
{"material": "V₃Rh on SiGe(001)", "family": "metallic compounds on silicon and germanium", "design": {"semiconductor": "SiGe", "face": "(001)", "contact": "V3Rh"}, "name": "V₃Rh on SiGe(001)", "semiconductor": "SiGe", "semiconductor_face": "(001)", "contact": "V3Rh", "contact_structure": "relaxed from COD 1538188", "contact_space_group": "Pm-3n", "spin": "none, so any magnetic order is left out", "terminating_element": null, "segregated_element": null, "method": "Periodic cells of alternating semiconductor and contact, each with two interfaces and its own orientation of the contact, which takes the strain. The learned potential PET-MAD chose each cell's endings and arrangement. Our DFT code then relaxed all but the semiconductor's middle in r²SCAN (PAW, 480 eV). A barrier joins r²SCAN's Fermi level to the bulk's HSE06 band edges through the electrostatic potential in that middle, with spin–orbit coupling in the valence edge. It and the interface energy are means of the cell's two interfaces. The interface energy is against the bulk semiconductor and the strained contact, whose strain energy is the learned potential's, at the chemical potentials given, which are in the middle of any range that is left free, and against the pure element for any added atoms. That with no reservoir has each cell at the potentials that favour it least, of those that the two crystals allow. A relaxation has settled once its forces are under 0.12 eV/Å and the next step promises under 0.03 eV, or once they are under 0.35 eV/Å and two steps have gained under 0.03 eV.", "check_against_measurements": {"summary": "This method failed its comparison with measurements on such contacts. Against published barriers of 12 compound contacts on Si and Ge, half of them sputtered nitrides and most with one reading, it was 0.30 eV off (root mean square). The difference between two contacts was 0.36 eV off, which is worse than the 0.26 eV of predicting none, and had the right sign in only 7 of 18 pairs that differ by 0.2 eV or more. Three of the nitrides, including the worst miss, had an amorphous layer at the interface, which the calculation lacks, but it fails without them too. SiGe and interface energies are unchecked. So these values are this method's, and aren't known to be a real contact's.", "properties": {}}, "notes": ["with one cell, the barrier is that of the arrangement found, and another search could give a different one", "every interface is clean and at 0 K; the search lets the outer 3 to 4 Å of each crystal mix, which for a reactive metal can take up most or all of the contact, as that may be only 11 Å thick", "the search is short and can miss the lowest arrangement, and the barriers have no image lowering or band bending", "the k-mesh is shifted to leave out the zone's centre, so states at a band's very edge aren't sampled; a negative barrier means that the Fermi level lies in the band, and its size is rough", "VASP supplied the band edges' small steps from the k-mesh to the true extrema, and the spin–orbit shift", "SiGe is an ordered crystal, which stands for the alloy with equal parts"], "electron_barrier_eV": 0.61, "hole_barrier_eV": 0.43, "hse06_band_gap_eV": 1.03, "interface_energy_J_per_m2": 0.79, "interface_energy_with_no_reservoir_J_per_m2": 1.06, "values_are": "means over the cells", "cells_without_a_result": 0, "barrier_standard_error_eV": 0.14, "barrier_standard_error_is": "from the 0.14 eV by which such a contact's cells usually scatter", "chemical_potentials_against_the_elements_eV": {"Si": 0.01, "Ge": 0.01, "V": -0.24, "Rh": -0.74}, "cells": [{"contact_face": "(110)", "contact_strains_percent": [1.2, -4.6], "area_angstrom2": 92.2, "formula": "Ge47Rh20Si54V72", "electron_barrier_eV": 0.61, "hole_barrier_eV": 0.43, "interface_energy_J_per_m2": 0.79, "rough_electron_barriers_at_the_semiconductors_upper_and_lower_faces_from_the_field_in_its_middle_eV": [0.69, 0.52], "depth_of_the_deepest_atom_whose_bonding_differs_from_the_bulks_angstrom": 5.4, "k_mesh": [4, 2, 1], "largest_force_eV_per_angstrom": 0.041, "relaxation_settled": true, "thickest_mixed_layer_angstrom": 1.3, "contact_atoms": 92, "contact_atoms_over_3.6_angstrom_from_the_semiconductors": 54, "structure_from_the_learned_potential": {"lattice_angstrom": [[7.841, 0.0, 0.0], [0.0, 11.762, 0.0], [-3.184, 2.551, 35.338]], "species": ["Rh", "Rh", "Rh", "Rh", "Rh", "Rh", "V", "V", "V", "V", "V", "V", "V", "V", "V", "V", "V", "V", "V", "V", "V", "V", "V", "V", "Si", "Si", "Si", "Si", "Si", "Si", "Rh", "Ge", "Ge", "Ge", "Ge", "Ge", "Ge", "Si", "Si", "Si", "Si", "Si", "Si", "Ge", "Ge", "Ge", "Ge", "Ge", "Ge", "Si", "Si", "Si", "Si", "Si", "Si", "Ge", "Ge", "Ge", "Ge", "Ge", "Ge", "Si", "Si", "Si", "Si", "Si", "Si", "Ge", "Ge", "Ge", "Ge", "Ge", "Ge", "Si", "Si", "Si", "Si", "Si", "Si", "Ge", "Ge", "Ge", "Ge", "Ge", "Ge", "Si", "Si", "Si", "Si", "Si", "Si", "Ge", "Ge", "Ge", "Ge", "Ge", "Ge", "Si", "Si", "Si", "Si", "Si", "Si", "Si", "Si", "Ge", "Ge", "Ge", "Ge", "Ge", "Ge", "Si", "Ge", "Si", "Si", "Ge", "Si", "Rh", "Ge", "Ge", "Ge", "Si", "Si", "Si", "Si", "Si", "Si", "V", "V", "V", "V", "V", "V", "V", "V", "V", "V", "V", "V", "V", "V", "V", "V", "V", "V", "Rh", "Rh", "Rh", "Rh", "Rh", "Rh", "V", "V", "V", "V", "V", "V", "V", "V", "V", "V", "V", "V", "V", "V", "V", "V", "V", "V", "Rh", "Rh", "Rh", "Rh", "Rh", "Rh", "V", "V", "V", "V", "V", "V", "V", "V", "V", "V", "V", "V", "V", "V", "V", "V", "V", "V"], "cartesian_positions_angstrom": [[7.864, 1.969, -15.28], [3.942, 1.929, -15.282], [1.355, 5.873, -15.242], [2.605, 9.785, -15.243], [6.565, 9.775, -15.188], [5.24, 5.883, -15.19], [2.011, 3.435, -14.43], [1.952, 0.464, -14.432], [7.247, 4.433, -14.41], [4.56, 11.229, -14.419], [4.626, 8.341, -14.332], [7.172, 7.317, -14.329], [1.977, 7.829, -13.635], [7.16, 0.008, -13.604], [5.902, 1.949, -13.628], [4.644, 3.89, -13.61], [0.641, 9.82, -13.415], [3.324, 5.839, -13.416], [0.642, 2.401, -12.722], [3.318, 1.501, -12.725], [3.196, 10.28, -12.678], [0.77, 5.387, -12.668], [5.853, 6.264, -12.455], [5.944, 9.402, -12.455], [6.638, 3.871, -12.081], [5.162, 0.034, -12.087], [4.0, 7.901, -12.05], [7.798, 7.765, -12.049], [2.64, 3.798, -12.032], [1.333, 0.107, -12.034], [1.98, 7.846, -10.828], [3.773, 5.7, -10.657], [0.155, 9.988, -10.664], [0.057, 1.922, -10.393], [3.844, 2.0, -10.385], [7.818, 5.837, -10.348], [3.961, 9.843, -10.349], [6.006, 9.804, -9.143], [5.769, 5.876, -9.145], [1.974, 5.996, -9.01], [1.955, 9.696, -9.022], [5.875, 1.964, -9.093], [1.95, 1.968, -8.904], [5.884, 7.839, -7.716], [5.88, 11.758, -7.688], [5.884, 3.928, -7.686], [1.968, 3.97, -7.613], [1.954, 11.72, -7.619], [1.958, 7.848, -7.505], [3.929, -0.019, -6.259], [3.94, 3.931, -6.252], [3.967, 7.853, -6.232], [-0.017, -0.008, -6.253], [-0.008, 3.942, -6.256], [-0.047, 7.833, -6.23], [3.921, 1.96, -4.852], [3.921, 5.881, -4.852], [3.921, 9.802, -4.852], [0.0, 1.96, -4.852], [0.0, 5.881, -4.852], [0.0, 9.802, -4.852], [5.881, 9.802, -3.465], [5.881, 1.96, -3.465], [5.881, 5.881, -3.465], [1.96, 9.802, -3.465], [1.96, 1.96, -3.465], [1.96, 5.881, -3.465], [5.881, 0.0, -2.079], [5.881, 3.921, -2.079], [5.881, 7.841, -2.079], [1.96, 0.0, -2.079], [1.96, 3.921, -2.079], [1.96, 7.841, -2.079], [0.0, 7.841, -0.693], [0.0, 0.0, -0.693], [0.0, 3.921, -0.693], [3.921, 7.841, -0.693], [3.921, 0.0, -0.693], [3.921, 3.921, -0.693], [0.0, 9.802, 0.693], [0.0, 1.96, 0.693], [0.0, 5.881, 0.693], [3.921, 9.802, 0.693], [3.921, 1.96, 0.693], [3.921, 5.881, 0.693], [1.96, 5.881, 2.079], [1.96, 9.802, 2.079], [1.96, 1.96, 2.079], [5.881, 5.881, 2.079], [5.881, 9.802, 2.079], [5.881, 1.96, 2.079], [1.96, 7.841, 3.465], [1.96, 0.0, 3.465], [1.96, 3.921, 3.465], [5.881, 7.841, 3.465], [5.881, 0.0, 3.465], [5.881, 3.921, 3.465], [3.921, 3.921, 4.852], [3.921, 7.841, 4.852], [3.921, 0.0, 4.852], [7.841, 3.921, 4.852], [7.841, 7.841, 4.852], [7.841, 0.0, 4.852], [5.826, 6.585, 7.26], [5.991, 2.3, 7.509], [3.774, 5.908, 6.255], [3.94, 9.701, 6.373], [4.003, 1.987, 6.176], [7.823, 5.897, 6.201], [7.817, 9.736, 6.355], [7.931, 1.971, 6.174], [2.057, 2.121, 7.543], [5.888, 0.218, 8.572], [5.92, 8.926, 7.775], [1.828, 9.588, 7.986], [1.71, 6.406, 7.975], [2.766, 4.203, 8.514], [3.829, 8.734, 8.967], [5.477, 5.287, 9.192], [2.39, 0.096, 8.991], [7.756, 3.682, 9.081], [7.379, 6.586, 10.142], [4.696, 10.485, 10.145], [0.603, 10.351, 10.047], [3.472, 6.553, 10.135], [5.871, 2.372, 10.074], [2.041, 2.501, 10.13], [1.475, 8.028, 10.312], [6.693, 0.108, 10.85], [6.518, 8.852, 10.566], [1.45, 5.032, 10.567], [3.958, 1.007, 10.748], [4.009, 4.003, 10.665], [6.649, 4.486, 11.443], [1.396, 0.528, 11.549], [2.68, 10.344, 11.582], [7.898, 2.548, 11.574], [5.393, 6.468, 11.68], [4.037, 8.446, 11.639], [0.167, 6.988, 12.417], [5.329, 10.844, 12.475], [0.097, 9.844, 12.401], [2.713, 5.982, 12.387], [5.33, 2.049, 12.458], [2.708, 3.026, 12.446], [0.751, 4.51, 13.21], [3.352, 0.563, 13.287], [4.692, 4.494, 13.248], [7.304, 0.568, 13.326], [2.07, 8.411, 13.24], [6.013, 8.433, 13.286], [4.026, 9.901, 14.142], [6.661, 5.968, 14.118], [1.406, 2.058, 14.119], [4.031, 6.937, 14.144], [6.64, 3.032, 14.115], [1.408, 10.86, 14.135], [1.42, 6.451, 14.967], [4.02, 2.532, 14.979], [6.644, 10.38, 15.0], [2.719, 4.501, 14.956], [5.323, 0.573, 14.997], [0.12, 8.42, 14.989], [2.707, 8.895, 15.823], [5.34, 4.989, 15.806], [0.104, 1.066, 15.856], [5.346, 7.938, 15.831], [0.118, 4.016, 15.805], [2.711, 0.084, 15.848], [7.307, 6.465, 16.679], [2.065, 2.535, 16.676], [4.668, 10.371, 16.695], [3.379, 6.461, 16.677], [5.98, 2.537, 16.677], [0.761, 10.382, 16.701], [1.429, 7.939, 17.55], [4.027, 4.013, 17.514], [6.628, 0.084, 17.548], [1.415, 4.984, 17.516], [4.012, 1.056, 17.56], [6.647, 8.911, 17.548], [6.64, 4.501, 18.362], [1.409, 0.57, 18.407], [4.026, 8.428, 18.401], [0.094, 2.533, 18.373], [2.718, 10.378, 18.413], [5.344, 6.468, 18.371], [0.116, 6.949, 19.249], [2.71, 3.005, 19.218], [5.316, 10.869, 19.254], [2.733, 5.995, 19.22], [5.325, 2.053, 19.253], [0.121, 9.891, 19.263]]}, "structure_relaxed_in_r2scan": {"lattice_angstrom": [[7.841, 0.0, 0.0], [0.0, 11.762, 0.0], [-3.178, 2.544, 35.352]], "species": ["Rh", "Rh", "Rh", "Rh", "Rh", "Rh", "V", "V", "V", "V", "V", "V", "V", "V", "V", "V", "V", "V", "V", "V", "V", "V", "V", "V", "Si", "Si", "Si", "Si", "Si", "Si", "Rh", "Ge", "Ge", "Ge", "Ge", "Ge", "Ge", "Si", "Si", "Si", "Si", "Si", "Si", "Ge", "Ge", "Ge", "Ge", "Ge", "Ge", "Si", "Si", "Si", "Si", "Si", "Si", "Ge", "Ge", "Ge", "Ge", "Ge", "Ge", "Si", "Si", "Si", "Si", "Si", "Si", "Ge", "Ge", "Ge", "Ge", "Ge", "Ge", "Si", "Si", "Si", "Si", "Si", "Si", "Ge", "Ge", "Ge", "Ge", "Ge", "Ge", "Si", "Si", "Si", "Si", "Si", "Si", "Ge", "Ge", "Ge", "Ge", "Ge", "Ge", "Si", "Si", "Si", "Si", "Si", "Si", "Si", "Si", "Ge", "Ge", "Ge", "Ge", "Ge", "Ge", "Si", "Ge", "Si", "Si", "Ge", "Si", "Rh", "Ge", "Ge", "Ge", "Si", "Si", "Si", "Si", "Si", "Si", "V", "V", "V", "V", "V", "V", "V", "V", "V", "V", "V", "V", "V", "V", "V", "V", "V", "V", "Rh", "Rh", "Rh", "Rh", "Rh", "Rh", "V", "V", "V", "V", "V", "V", "V", "V", "V", "V", "V", "V", "V", "V", "V", "V", "V", "V", "Rh", "Rh", "Rh", "Rh", "Rh", "Rh", "V", "V", "V", "V", "V", "V", "V", "V", "V", "V", "V", "V", "V", "V", "V", "V", "V", "V"], "cartesian_positions_angstrom": [[7.871, 1.968, -15.276], [3.93, 1.938, -15.278], [1.344, 5.882, -15.255], [2.611, 9.78, -15.255], [6.542, 9.778, -15.198], [5.256, 5.885, -15.196], [2.029, 3.458, -14.402], [1.929, 0.444, -14.402], [7.225, 4.42, -14.43], [4.573, 11.247, -14.438], [4.624, 8.331, -14.33], [7.172, 7.33, -14.327], [1.976, 7.833, -13.658], [7.155, -0.003, -13.589], [5.897, 1.952, -13.624], [4.644, 3.904, -13.583], [0.622, 9.836, -13.418], [3.336, 5.828, -13.415], [0.636, 2.401, -12.728], [3.318, 1.499, -12.727], [3.21, 10.295, -12.699], [0.748, 5.372, -12.695], [5.865, 6.244, -12.416], [5.93, 9.422, -12.422], [6.632, 3.848, -12.087], [5.164, 0.052, -12.095], [3.997, 7.895, -12.041], [7.798, 7.775, -12.04], [2.624, 3.789, -11.977], [1.332, 0.113, -11.977], [1.979, 7.834, -10.831], [3.77, 5.689, -10.662], [0.158, 9.989, -10.662], [0.071, 1.905, -10.391], [3.849, 2.003, -10.386], [7.833, 5.809, -10.369], [3.935, 9.857, -10.367], [5.994, 9.802, -9.137], [5.773, 5.874, -9.14], [1.979, 5.977, -9.007], [1.944, 9.7, -9.009], [5.882, 1.958, -9.087], [1.959, 1.959, -8.907], [5.881, 7.838, -7.716], [5.87, 11.756, -7.683], [5.894, 3.922, -7.684], [1.97, 3.962, -7.61], [1.952, 11.717, -7.612], [1.958, 7.839, -7.511], [3.926, -0.022, -6.251], [3.942, 3.93, -6.251], [3.965, 7.855, -6.23], [-0.02, -0.01, -6.251], [-0.005, 3.943, -6.25], [-0.047, 7.827, -6.227], [3.921, 1.96, -4.852], [3.921, 5.881, -4.852], [3.921, 9.802, -4.852], [0.0, 1.96, -4.852], [0.0, 5.881, -4.852], [0.0, 9.802, -4.852], [5.881, 9.802, -3.465], [5.881, 1.96, -3.465], [5.881, 5.881, -3.465], [1.96, 9.802, -3.465], [1.96, 1.96, -3.465], [1.96, 5.881, -3.465], [5.881, 0.0, -2.079], [5.881, 3.921, -2.079], [5.881, 7.841, -2.079], [1.96, 0.0, -2.079], [1.96, 3.921, -2.079], [1.96, 7.841, -2.079], [0.0, 7.841, -0.693], [0.0, 0.0, -0.693], [0.0, 3.921, -0.693], [3.921, 7.841, -0.693], [3.921, 0.0, -0.693], [3.921, 3.921, -0.693], [0.0, 9.802, 0.693], [0.0, 1.96, 0.693], [0.0, 5.881, 0.693], [3.921, 9.802, 0.693], [3.921, 1.96, 0.693], [3.921, 5.881, 0.693], [1.96, 5.881, 2.079], [1.96, 9.802, 2.079], [1.96, 1.96, 2.079], [5.881, 5.881, 2.079], [5.881, 9.802, 2.079], [5.881, 1.96, 2.079], [1.96, 7.841, 3.465], [1.96, 0.0, 3.465], [1.96, 3.921, 3.465], [5.881, 7.841, 3.465], [5.881, 0.0, 3.465], [5.881, 3.921, 3.465], [3.921, 3.921, 4.852], [3.921, 7.841, 4.852], [3.921, 0.0, 4.852], [7.841, 3.921, 4.852], [7.841, 7.841, 4.852], [7.841, 0.0, 4.852], [5.83, 6.536, 7.241], [5.976, 2.282, 7.52], [3.771, 5.901, 6.243], [3.964, 9.703, 6.377], [3.988, 1.988, 6.18], [7.856, 5.891, 6.217], [7.797, 9.741, 6.364], [7.909, 1.975, 6.169], [2.031, 2.18, 7.52], [5.963, 0.161, 8.554], [5.934, 8.858, 7.795], [1.824, 9.649, 7.968], [1.701, 6.477, 8.026], [2.767, 4.237, 8.482], [3.764, 8.771, 8.952], [5.473, 5.335, 9.231], [2.439, 0.137, 8.951], [7.769, 3.763, 9.109], [7.374, 6.584, 10.142], [4.676, 10.479, 10.162], [0.615, 10.394, 10.028], [3.486, 6.626, 10.142], [5.875, 2.35, 10.022], [2.053, 2.521, 10.111], [1.428, 8.048, 10.314], [6.656, 0.093, 10.857], [6.537, 8.866, 10.578], [1.504, 5.062, 10.577], [3.938, 1.007, 10.782], [3.983, 4.018, 10.638], [6.64, 4.493, 11.471], [1.426, 0.533, 11.506], [2.681, 10.33, 11.615], [7.886, 2.535, 11.542], [5.415, 6.499, 11.686], [4.047, 8.466, 11.681], [0.149, 6.975, 12.438], [5.307, 10.841, 12.515], [0.1, 9.868, 12.403], [2.739, 6.001, 12.409], [5.346, 2.08, 12.453], [2.681, 3.036, 12.454], [0.762, 4.507, 13.252], [3.355, 0.574, 13.31], [4.68, 4.506, 13.274], [7.304, 0.572, 13.327], [2.052, 8.406, 13.255], [6.025, 8.439, 13.316], [4.014, 9.892, 14.165], [6.651, 5.966, 14.145], [1.406, 2.037, 14.137], [4.032, 6.946, 14.151], [6.646, 3.042, 14.12], [1.39, 10.874, 14.146], [1.416, 6.45, 14.984], [4.02, 2.536, 14.975], [6.647, 10.378, 15.014], [2.711, 4.498, 14.977], [5.332, 0.576, 14.998], [0.123, 8.423, 15.0], [2.71, 8.897, 15.845], [5.335, 4.986, 15.824], [0.107, 1.068, 15.861], [5.342, 7.933, 15.847], [0.11, 4.012, 15.83], [2.718, 0.083, 15.862], [7.303, 6.459, 16.696], [2.06, 2.535, 16.691], [4.67, 10.372, 16.708], [3.38, 6.46, 16.688], [5.983, 2.538, 16.688], [0.771, 10.378, 16.714], [1.427, 7.934, 17.567], [4.033, 4.005, 17.53], [6.624, 0.081, 17.565], [1.41, 4.982, 17.528], [4.015, 1.06, 17.564], [6.658, 8.91, 17.564], [6.642, 4.498, 18.407], [1.404, 0.566, 18.421], [4.037, 8.423, 18.421], [0.092, 2.528, 18.403], [2.722, 10.376, 18.439], [5.348, 6.462, 18.399], [0.122, 6.961, 19.269], [2.718, 3.02, 19.226], [5.314, 10.87, 19.265], [2.73, 5.972, 19.226], [5.322, 2.031, 19.264], [0.124, 9.884, 19.264]]}}], "notes_on_the_results": {"notes": ["the search could add or remove atoms at the chemical potentials given, as if from a reservoir, and the interface energy includes what that gained; had the two crystals been their only source, with pure elements left over, the same cells would give 1.06 J/m², or less if those elements reacted in turn"]}, "run_times": ["structure search with the learned potential PET-MAD (193 atoms): 998 s on 16 vCPUs (AMD EPYC).", "r²SCAN relaxation in our DFT code (193 atoms): 286 s on 16 vCPUs (AMD EPYC).", "r²SCAN single point in our DFT code (193 atoms): 1,018 s on 16 vCPUs (AMD EPYC)."]}